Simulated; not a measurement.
{"formula": "FeCoIrZn", "space_group": "F-43m", "property": "Bader charges", "method": {"name": "r²SCAN, with Bader's analysis of the density", "program": "our DFT code", "known_error": "In our tests on over 100 crystals, our DFT code's and VASP's mean charges of an element differed by 0.01 e in the median, and by about 0.3 e at most, in perchlorates, where our DFT code's match a calculation with all the electrons."}, "notes": ["A Bader charge is not an oxidation state: in a salt it's usually smaller, and in an alloy it also counts how the atoms share the space.", "Our own script averages the atoms' charges, and gives any maximum of the density on a bond between two like atoms of a non-metal or metalloid to those atoms.", "Electrons between the atoms, as in an electride, count as an atom's unless the density has a maximum there.", "The values leave out spin–orbit coupling.", "The remaining notes are on the crystal's structure and ground state.", "r²SCAN puts the magnetic metals Cr, Fe and Co too low in energy beside many of their compounds, so one that has been made can seem unstable, most of all where that element is among its competing phases.", "r²SCAN can give a metal moments that are too large, or that the real one lacks, and can choose the wrong order."], "values": {"mean_charges_e": {"Fe": 0.6, "Co": 0.13, "Ir": -1.11, "Zn": 0.38}, "mean_basin_volumes_Å3": {"Fe": 10.1, "Co": 11.4, "Ir": 18.7, "Zn": 10.2}}, "structure": {"cell": {"a": 5.865}, "sites": [["Fe", "4a", 0, 0, 0], ["Co", "4c", 0.25, 0.25, 0.25], ["Ir", "4d", 0.75, 0.75, 0.75], ["Zn", "4b", 0.5, 0.5, 0.5]], "relaxed_in": "r²SCAN", "starting_structure": "a calculated one from the Open Quantum Materials Database"}, "ground_state": {"method": "r²SCAN", "program": "our DFT code", "energy_above_hull_meV_per_atom": 54, "magnetic_order": "ferromagnetic"}, "run_times": {"this_property": ["Our DFT code, r²SCAN single point with Bader charges (4 atoms, 16×16×16 k-mesh, spin-polarised): 44 s on 4 vCPUs (AMD EPYC)."]}}